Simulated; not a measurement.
{"formula": "V12Ga3Si", "space_group": "Pmmm", "property": "orbital make-up of the electronic states", "method": {"name": "r²SCAN, with Löwdin's projections of the states", "program": "our DFT code", "known_error": "In our tests on 61 crystals, our DFT code and VASP agreed within 0.05 eV on a centre and 1 point on a share nine times in ten, but another choice of orbitals often changes a share by 10 to 60% of itself, and typically moves a centre by 0.1 eV, or by 0.3 for an early metal's d and 0.7 for a metal's p."}, "notes": ["Our DFT code projects the states on free atoms' orbitals, made orthogonal by Löwdin's method, and our own script averages over energy, so counts and shares are approximate.", "A shell's centre is the mean energy of the middle 80% of its filled states, over all its element's atoms, and its marks are the means around their 10% and 90% points. Its count includes its share of the bonds, so a formally empty shell has one too.", "Energies are from the Fermi level, and states are counted down to −17 eV. A shell may have gaps between its marks, so its centre is a mean and needn't be a level. Weight in a distant band can pull a mark far out, and the centre too.", "Densities of states are of both spins, and are converged to about 5%, except beside narrow peaks and in dips. Those at the Fermi level are averaged over about 0.1 eV, so beside a steep edge they take in its tail.", "The rest of the states lies in shells that aren't named, such as most elements' outer s, or in no orbital, as between the atoms. Most metals' empty p shells aren't projected on, so their neighbours' counts and shares take in part of that weight.", "The remaining notes are on the crystal's structure and ground state.", "r²SCAN can give a metal moments that are too large, or that the real one lacks, and can choose the wrong order."], "caution": "The crystal's structure or ground state is in some doubt; see the notes after the results.", "structure": {"cell": {"a": 4.762, "b": 4.752, "c": 9.503}, "sites": [["V", "2i", 0.2496, 0, 0], ["V", "2j", 0.2583, 0, 0.5], ["V", "2r", 0, 0.5, 0.125], ["V", "2r", 0, 0.5, 0.3762], ["V", "4v", 0.5, 0.2519, 0.257], ["Ga", "1f", 0.5, 0.5, 0], ["Ga", "2q", 0, 0, 0.2516], ["Si", "1h", 0.5, 0.5, 0.5]], "relaxed_in": "r²SCAN", "starting_structure": "a calculated one from the Alexandria database"}, "values": {"filled_shells": {"V 3d": {"electrons_per_atom": 4.0, "centre_eV": -1.51, "lower_mark_eV": -3.5, "upper_mark_eV": -0.3}, "Ga 4s": {"electrons_per_atom": 1.2, "centre_eV": -7.29, "lower_mark_eV": -8.3, "upper_mark_eV": -4.5}, "Ga 4p": {"electrons_per_atom": 2.8, "centre_eV": -2.83, "lower_mark_eV": -4.7, "upper_mark_eV": -1.0}, "Si 3p": {"electrons_per_atom": 3.2, "centre_eV": -3.61, "lower_mark_eV": -4.9, "upper_mark_eV": -1.5}}, "states_at_the_fermi_level_per_eV_per_atom": 1.19, "mean_states_per_eV_per_atom_in_ranges_from_the_fermi_level": {"−1.5 to 0 eV": 1.14, "−0.3 to 0 eV": 1.31, "0 to 0.3 eV": 1.03, "0 to 1.5 eV": 0.71}, "shares_at_the_fermi_level_percent": {"V 3d": 85, "Ga 4p": 5, "Si 3p": 1, "the rest": 8}, "states_at_the_fermi_level_per_eV_per_atom_of_its_element": {"V 3d": 1.35, "Ga 4s": 0.023, "Ga 4p": 0.34, "Si 3p": 0.2}}, "ground_state": {"method": "r²SCAN", "program": "our DFT code", "energy_above_hull_meV_per_atom": 31, "magnetic_order": "antiferromagnetic"}, "notes_on_the_results": {"notes": ["Within 1.5 eV of the Fermi level the density of states, per eV and atom and averaged over about 0.1 eV, is highest (1.59) at the lower end of that range. Within 1.5 eV of the Fermi level it is lowest (0.45) at +0.60 eV.", "The remaining notes are on the crystal's structure and ground state.", "In its magnetic order, a distortion shifts atoms by up to 0.01 Å, which is averaged out in the structure that is given."]}, "run_times": {"this_property": ["Our DFT code, r²SCAN single point with density of states (32 atoms, 128 k-points, 686-point k-mesh for the density of states, spin-polarised): 18 min on 16 vCPUs (AMD EPYC)."]}}